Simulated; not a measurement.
{"formula": "K2CaZr(C2O4)4·8H2O", "space_group": "I-4", "property": "relaxed structure and formation energy", "method": {"name": "r²SCAN+rVV10", "program": "dft", "known_error": "On molecular and organic crystals with hydrogen in our tests, none with a Hubbard U, it put 14 formation energies 0.1 eV per atom below their measured enthalpies, and made volumes 5% too small, on average. Its competing phases and elements may have used any of our builds. Put on one zero, their energies agreed within 0.13 meV per atom in nine of ten, but about one magnetic run in fifty ended in another state."}, "notes": ["The hull is built from a list of measured and predicted phases of these elements, in the same method. Most of those were relaxed by a learned potential and then loosely by DFT, which in a few left the potential's cell as it was.", "In our tests the cohesive energies of 22 transition metals missed by 0.4 eV per atom on average, and a compound carries its elements' errors in proportion.", "The formation energy leaves out zero-point energy, which matters with so much hydrogen.", "A label such as K1 counts that element's sites, in the structure's order.", "Our list of phases has no other structure of this formula, so none was compared.", "The gap in r²SCAN+rVV10 is typically 20 to 30% too narrow, by our tests."], "values": {"formation_energy_eV_per_atom": -1.48, "energy_above_hull_meV_per_atom": 35, "cohesive_energy_eV_per_atom": 4.89, "band_gap_eV": 3.6, "gap_is_direct": false, "least_direct_gap_eV": 3.62, "density_g_per_cm3": 2.12, "volume_Å3_per_atom": 10.62, "magnetic_order": "none", "dimensions_of_bonding": 3, "is_polar": false, "nearest_neighbours_Å": {"H–O": 0.97, "C–O": 1.23, "Zr–O": 2.19, "Ca–O": 2.39, "K–O": 2.7}, "neighbours": {"K1 and K2": "8 O at 2.70 to 2.91 Å", "Ca": "8 O (4 at 2.39 and 4 at 2.47 Å) [distorted CaO₈ triangular dodecahedron]", "Zr": "8 O (4 at 2.19 and 4 at 2.23 Å) [ZrO₈ triangular dodecahedron]", "H1, H2, H3 and H4": "1 O at 0.97 to 0.98 Å, facing 1 O at 1.82 to 1.91 Å (O–H···O 153 to 171°)", "C1 and C2": "2 O at 1.23 to 1.28 Å (127° apart) and 1 C at 1.53 Å", "O1": "1 C at 1.27 Å, 1 Zr at 2.23 Å (C–O–Zr 120°) and 1 K at 2.78 Å", "O2": "1 C at 1.24 Å and 1 Ca at 2.39 Å", "O3": "1 C at 1.28 Å and 1 Zr at 2.19 Å (C–O–Zr 121°)", "O4": "1 C at 1.23 Å, 1 Ca at 2.47 Å and 1 K at 2.70 Å", "O5 and O6": "2 H at 0.97 to 0.98 Å (106° apart) and 1 K at 2.87 to 2.91 Å"}, "lowest_mixture_of_other_formulas": [{"formula": "CaCO3·6H2O", "space_group": "C2/c", "share_of_atoms": 0.442, "formation_energy_eV_per_atom": -1.38, "structure_is_from": "the Materials Project"}, {"formula": "KHCO3", "space_group": "P-1", "share_of_atoms": 0.231, "formation_energy_eV_per_atom": -1.664, "structure_is_from": "the Materials Project"}, {"formula": "CO2", "space_group": "Pa-3", "share_of_atoms": 0.173, "formation_energy_eV_per_atom": -1.384, "structure_is_from": "the Materials Project"}, {"formula": "H2O", "space_group": "R-3", "share_of_atoms": 0.058, "formation_energy_eV_per_atom": -1.067, "structure_is_from": "the Materials Project"}, {"formula": "ZrO2", "space_group": "P2_1/c", "share_of_atoms": 0.058, "formation_energy_eV_per_atom": -3.802, "structure_is_from": "the Materials Project"}, {"formula": "C", "share_of_atoms": 0.038}], "energy_above_that_mixture_meV_per_atom": 35}, "structure": {"cell": {"a": 11.293, "c": 8.663}, "sites": [["K", "2a", 0, 0, 0], ["K", "2c", 0, 0.5, 0.25], ["Ca", "2b", 0, 0, 0.5], ["Zr", "2d", 0, 0.5, 0.75], ["H", "8g", 0.0921, 0.2589, 0.9904], ["H", "8g", 0.0913, 0.7543, 0.2624], ["H", "8g", 0.1689, 0.2502, 0.139], ["H", "8g", 0.1682, 0.7488, 0.1125], ["C", "8g", 0.0016, 0.7219, 0.5467], ["C", "8g", 0.0073, 0.2314, 0.7122], ["O", "8g", 0.0067, 0.6102, 0.5368], ["O", "8g", 0.0037, 0.7938, 0.4389], ["O", "8g", 0.0052, 0.3129, 0.8154], ["O", "8g", 0.0159, 0.1244, 0.7342], ["O", "8g", 0.1484, 0.2082, 0.0436], ["O", "8g", 0.147, 0.7048, 0.206]], "relaxed_in": "r²SCAN+rVV10", "before_relaxation": {"source": "a calculated one from the Materials Project", "space_group": "I-4", "cell": {"a": 11.47, "c": 9.089}, "sites": [["K", "2a", 0, 0, 0], ["K", "2c", 0, 0.5, 0.25], ["Ca", "2b", 0, 0, 0.5], ["Zr", "2d", 0, 0.5, 0.75], ["H", "8g", 0.1013, 0.2614, 0.986], ["H", "8g", 0.1021, 0.7598, 0.2596], ["H", "8g", 0.1589, 0.2367, 0.139], ["H", "8g", 0.1619, 0.7305, 0.1094], ["C", "8g", 0.0029, 0.7217, 0.5539], ["C", "8g", 0.0067, 0.2316, 0.7119], ["O", "8g", 0.0054, 0.6102, 0.5447], ["O", "8g", 0.0076, 0.7926, 0.4496], ["O", "8g", 0.0085, 0.3124, 0.8117], ["O", "8g", 0.0127, 0.1249, 0.7319], ["O", "8g", 0.1462, 0.2028, 0.0407], ["O", "8g", 0.1462, 0.699, 0.2082]]}}, "measured": ["Measured at 295 K: a = 11.342 Å and c = 8.920 Å (Yang et al., Acta Crystallographica E, 2006; COD 2210622). The relaxed volume is 3.7% smaller. In the measured cell, the relaxed fractional coordinates put every atom but H within 0.07 Å of its measured place, and every H within 0.40 Å. A measured place of H is often rough, above all where it was found with X-rays, which hardly see H and put it too near the atom that it is bonded to."], "notes_on_the_results": {"notes": ["DFT reaches this structure both by itself and after a learned potential has taken the relaxation's first steps. No distortion of lower symmetry was looked for, except any that an order of spins or orbitals brings, so the crystal may be unstable against one.", "The formation energy is relative to bcc K, fcc Ca, ω-Zr (lower in r²SCAN+rVV10 than its usual form), H₂ molecules, graphite and O₂ molecules.", "The relaxed crystal is itself among the listed phases, one from the Materials Project, and the Materials Project or the COD lists a sample in its space group.", "No moments survive from a start with parallel spins.", "The band gap is indirect, from the zone-boundary point k = (0.5, 0, 0.5) to Γ. The least direct gap lies at Γ. Here k is in the reciprocal axes of the conventional cell."]}, "run_times": {"relaxation_and_ground_state": ["The learned potential PET-MAD, first guess at the structure, which DFT may not use (52 atoms): 22 s on 4 vCPUs (Intel Xeon).", "r²SCAN+rVV10 single point, 3 runs (52 atoms): from 16 s (96 k-points) to 19 s (3×3×3 k-mesh, spin-polarised) on 16 vCPUs (AMD EPYC), summing to 52 s.", "r²SCAN+rVV10 relaxation, 2 runs (52 atoms, 3×3×3 k-mesh): 20 s (6 steps) and 22 s (7 steps) on 16 vCPUs (AMD EPYC).", "r²SCAN+rVV10 single point with band energies, 2 runs (52 atoms, 3×3×3 k-mesh): 21 s (bands at 27 k-points) and 26 s (bands at 26 k-points) on 16 vCPUs (AMD EPYC).", "Together these used 39 vCPU-minutes."]}}